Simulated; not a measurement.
{"compound": "Hg2(S2CNEt2)4", "formula": "C20H40Hg2N4S8", "g_per_mol": 994.2, "ligands_with_charges_guessed_from_their_bond_lengths": {"S2CNEt2": "CCN(CC)C(=S)[S-], bound 2 by 2 S, 2 by 2 S to 2 metal atoms"}, "crystal": "The start is a measured structure (at 183 K, Lai and Tiekink, 2002, Zeitschrift f\\\"ur Kristallographie - New Crystal Structures 217 593; COD 8100790). As it's used here, it's in P2_1/c and is made of molecules, with 2 C20H40Hg2N4S8 in a primitive cell.", "method": "Plane-wave PAW DFT in VASP 6.6.1, at 520 eV, without spin–orbit coupling. rev-vdW-DF2 relaxed the crystal, with its cell and in its starting symmetry unless a mode at Γ proved clearly unstable, and the free molecule. r²SCAN-D4, r²SCAN+rVV10 and, in all but the dearest crystals, PBE0-D4 are single points on those structures. The compound is taken to stay this crystal and to evaporate whole: melting, other crystal forms, the loss of a ligand and decomposition weren't calculated, so a value doesn't show that it can be sublimed. Each molecule is in a cube that keeps it over 9 Å from its images, with a dipole correction. The crystal's k-mesh is 2×2×1 for its energies, in a primitive cell of 9.4×10.9×15.8 Å, and repeats over at least 10.5 Å for its relaxation. PBE0's exact exchange is cut off at 7 Å in both phases. No other size of molecule was tried in the vapour. Its vibrations weren't calculated, so it has no vapour pressure, and the crystal's stability is untested.", "known_errors": ["In a check against measurements, rev-vdW-DF2 met our marks for enthalpies and temperatures, but missed our mark for changes between like compounds. They're mostly halides, carbonyls, cyclopentadienyls and β-diketonates, with no amide or alkoxide. Some vibrations, single points and gases' shapes were redone after its first scores.", "On 69 measured crystals the enthalpy's mean error was 13% in rev-vdW-DF2, 13% in r²SCAN-D4, 19% in r²SCAN+rVV10 and 11% in PBE0-D4, with biases of +8%, +3%, +17% and +3%. Part of that is the measurements', as two of one compound differ by 13% on average, in the 39 that have several. In rev-vdW-DF2 the change between 92 like pairs was off by 14 kJ/mol (81% of its mean size), with the right sign in 40 of the 53 changes of 10 kJ/mol or more.", "On 29, the kelvins at which a measured pressure is reached were off by 8%, 12%, 8% and 12%, in that order of methods, and the pressures by a mean 1.0, 1.6, 1.0 and 1.7 powers of ten. For the 16 metal-organics, hypothetical packings included, log10 of the calculated pressure over the measured one averaged +1.2, +1.9, +0.1 and +2.4, and 9 M(acac)3's entropies of sublimation were 12 to 20% too high, which r²SCAN+rVV10's high enthalpies offset.", "Hypothetical packings were off by 24% in 25 enthalpies and 15% in 6 temperatures, in rev-vdW-DF2. The worst temperature, ZrBr4's, was off by -44%.", "A second DFT program, our DFT code, repeated 44 early crystals' static energies on the same structures. It differed by a mean 1.5% in r²SCAN+rVV10, but was always lower in rev-vdW-DF2: by 4 to 7% for compounds with carbon, and by up to 18% for halides.", "In small crystals, 680 eV (six tested) or finer grids (five) moved the static energies by 0.6% at most. Another 3 Å on the least vacuum and the mesh's least repeat (eleven) moved them by up to 0.3%, or 2% in SbI3. A larger cell for the vibrations moved six crystals' entropies by up to 1.6%, and their lowest optical modes by up to 7%, but in 39 whose first cell had forces of over 0.04 eV/Å it moved the entropy by up to 6%, and in 17 of those a low mode by 10 to 58%. ", "For a random 30 early molecules of over 35 atoms, a longer search of the gas's shapes, from another seed, gained at most 0.6 kJ/mol (0.3% of the static energy). "], "spin": {"net_unpaired_electrons": "0", "about": "No other spin of the crystal's own molecule was calculated. The monomer's spin was chosen separately."}, "sublimation": [{"change": "Hg2(S2CNEt2)4, crystal → Hg2(S2CNEt2)4, gas", "static_energy_kJ_per_mol": {"rev-vdW-DF2": 259.9, "r²SCAN-D4": 229.5, "r²SCAN+rVV10": 262.8, "PBE0-D4": 228.4, "range": "34.4 kJ/mol, 14% of their mean size"}, "enthalpy_at_298_K_kJ_per_mol_guessed_as_2RT_less": {"rev-vdW-DF2": 254.9, "r²SCAN-D4": 224.6, "r²SCAN+rVV10": 257.8, "PBE0-D4": 223.4, "range": "34.4 kJ/mol, 14% of their mean size"}}, {"change": "1/2 Hg2(S2CNEt2)4, crystal → HgC10H20N2S4 (the monomer), gas", "static_energy_kJ_per_mol": {"rev-vdW-DF2": 165.6, "r²SCAN-D4": 151.2, "r²SCAN+rVV10": 169.6, "PBE0-D4": 152.5, "range": "18.4 kJ/mol, 12% of their mean size"}, "enthalpy_at_298_K_kJ_per_mol_guessed_as_2RT_less": {"rev-vdW-DF2": 160.7, "r²SCAN-D4": 146.3, "r²SCAN+rVV10": 164.6, "PBE0-D4": 147.5, "range": "18.3 kJ/mol, 12% of their mean size"}}], "parts_of_the_first_static_energy_kJ_per_mol": {"parting_the_rigid_molecules_in_rev-vdW-DF2": 272.6, "their_relaxing_in_the_gas_in_rev-vdW-DF2": -12.8, "the_D4_term_of_r²SCAN-D4": 135.3, "the_D4_term_of_PBE0-D4": 228.8}, "in_rev-vdW-DF2": {"mean_bonds_Å": {"measured": {"Hg–S": 2.563}, "relaxed_crystal": {"Hg–S": 2.616}, "gas": {"Hg–S": 2.639}}, "crystal": {"density_g_per_cm3": 2.075, "short_contacts_between_molecules_Å": {"S···H": 2.74, "C···H": 2.7, "S···C": 3.54, "Hg···C": 3.85}, "space_group": "P2_1/c", "hall_symbol": "-P 2ybc", "cell_Å_and_degrees": [9.392, 10.902, 16.777, 90.0, 112.123, 90.0], "fractional_sites": "Hg 0.6948 0.4295 0.0472; S 0.7163 0.4165 0.2051; S 0.8629 0.2352 0.1251; S 0.4291 0.2988 0.9708; S 0.7355 0.5575 0.9360; N 0.8693 0.2164 0.2848; N 0.3634 0.2141 0.1024; C 0.8204 0.2825 0.2120; C 0.3563 0.3092 0.0507; C 0.8515 0.9936 0.2505; C 0.9830 0.3320 0.4214; C 0.3461 0.0053 0.0399; C 0.3940 0.2446 0.2552; C 0.9565 0.1015 0.2922; C 0.8467 0.2563 0.3630; C 0.4484 0.1008 0.1014; C 0.2856 0.2131 0.1639; H 0.9189 0.9082 0.2637; H 0.7968 0.0061 0.1804; H 0.7616 0.9840 0.2773; H 0.9907 0.4196 0.3904; H 0.0914 0.2816 0.4356; H 0.9707 0.3518 0.4829; H 0.4096 0.9187 0.0454; H 0.3079 0.0376 0.9729; H 0.2433 0.9863 0.0545; H 0.3291 0.2462 0.2979; H 0.4474 0.3350 0.2571; H 0.4860 0.1756 0.2808; H 0.0426 0.1152 0.2632; H 0.0190 0.0848 0.3615; H 0.8326 0.1727 0.3963; H 0.7389 0.3089 0.3438; H 0.4933 0.0656 0.1679; H 0.5467 0.1253 0.0842; H 0.2378 0.1201 0.1622; H 0.1879 0.2770 0.1411"}, "gas": {"Hg2(S2CNEt2)4": {"search": "The learned potential OrbMol-v2 relaxed 40 shaken starts, with any groups turned, and no other isomer tried. DFT relaxed the shape that it has in the crystal's start, and the potential's lowest. They ended within 0.3 kJ/mol.", "ligand_atoms_at_bonding_distance": "Hg has 4 S (×2)", "dipole_D": 0.0, "structure_Å": "Hg 1.720 -0.379 -1.070; Hg -1.720 0.379 1.070; S 2.701 -2.601 -0.439; S 2.770 -1.725 -3.308; S -2.701 2.601 0.439; S -2.770 1.725 3.308; S -0.937 -0.849 -1.610; S 1.707 2.099 -1.026; S -1.707 -2.099 1.026; S 0.937 0.849 1.610; N 3.610 -4.106 -2.437; N -3.610 4.106 2.437; N -0.981 -3.477 -1.116; N 0.981 3.477 1.116; C 3.078 -2.905 -2.114; C -3.078 2.905 2.114; C -1.179 -2.240 -0.625; C 1.179 2.240 0.625; C 5.310 -5.020 -0.866; C 2.797 -5.080 -4.573; C -2.797 5.080 4.573; C -5.310 5.020 0.866; C -0.081 -5.204 0.444; C -1.553 -3.847 -3.510; C 0.081 5.204 -0.444; C 1.553 3.847 3.510; C 3.897 -5.139 -1.435; C 3.965 -4.443 -3.822; C -3.965 4.443 3.822; C -3.897 5.139 1.435; C -1.284 -4.689 -0.343; C -0.448 -3.706 -2.468; C 1.284 4.689 0.343; C 0.448 3.706 2.468; H 5.493 -5.821 -0.135; H 5.435 -4.052 -0.360; H 6.068 -5.102 -1.660; H 1.962 -4.368 -4.643; H 2.446 -5.993 -4.066; H 3.105 -5.354 -5.593; H -3.105 5.354 5.593; H -1.962 4.368 4.643; H -2.446 5.993 4.066; H -5.435 4.052 0.360; H -6.068 5.102 1.660; H -5.493 5.821 0.135; H -0.360 -6.111 1.001; H 0.268 -4.445 1.157; H 0.754 -5.453 -0.228; H -1.111 -4.055 -4.496; H -2.128 -2.913 -3.580; H -2.243 -4.670 -3.265; H 0.360 6.111 -1.001; H -0.268 4.445 -1.157; H -0.754 5.453 0.228; H 1.111 4.055 4.496; H 2.128 2.913 3.580; H 2.243 4.670 3.265; H 3.153 -5.056 -0.630; H 3.754 -6.117 -1.924; H 4.825 -5.130 -3.781; H 4.287 -3.521 -4.326; H -4.287 3.521 4.326; H -4.825 5.130 3.781; H -3.754 6.117 1.924; H -3.153 5.056 0.630; H -1.630 -5.449 -1.064; H -2.123 -4.467 0.332; H 0.164 -4.623 -2.415; H 0.220 -2.873 -2.724; H 1.630 5.449 1.064; H 2.123 4.467 -0.332; H -0.164 4.623 2.415; H -0.220 2.873 2.724"}, "HgC10H20N2S4 (the monomer)": {"search": "The learned potential OrbMol-v2 relaxed 40 shaken starts, with its groups turned and its ligands swung about the metal. DFT relaxed the shape that it has in the crystal's start, and the potential's lowest. They ended within 0.3 kJ/mol.", "net_unpaired_electrons": 0, "ligand_atoms_at_bonding_distance": "Hg has 4 S", "dipole_D": 0.04, "structure_Å": "Hg -0.019 -0.026 0.010; S -1.565 2.032 0.365; S -0.227 0.477 2.545; S -0.272 -2.178 -1.397; S 2.077 -0.327 -1.510; N -1.806 2.589 2.964; N 1.841 -2.539 -2.986; C -1.251 1.776 2.044; C 1.270 -1.753 -2.052; C -4.141 3.309 2.510; C -0.368 3.182 4.903; C 3.043 -1.350 -4.808; C 1.563 -4.988 -2.664; C -2.672 3.714 2.588; C -1.582 2.403 4.404; C 3.156 -2.229 -3.565; C 1.188 -3.757 -3.485; H -4.760 4.179 2.246; H -4.283 2.537 1.741; H -4.500 2.916 3.474; H -0.245 3.037 5.987; H 0.544 2.830 4.401; H -0.480 4.261 4.714; H 4.043 -1.155 -5.224; H 2.581 -0.386 -4.551; H 2.438 -1.835 -5.588; H 1.238 -4.865 -1.622; H 2.650 -5.161 -2.676; H 1.072 -5.882 -3.077; H -2.522 4.504 3.342; H -2.326 4.105 1.621; H -2.499 2.733 4.919; H -1.459 1.328 4.596; H 3.762 -1.734 -2.793; H 3.637 -3.190 -3.807; H 1.492 -3.879 -4.537; H 0.101 -3.595 -3.467"}}}, "run_times": ["r²SCAN single point on a molecule, to choose its spin, in VASP (74 atoms): 99 s on 32 vCPUs (AMD EPYC).", "rev-vdW-DF2 relaxation of a crystal and its cell in VASP (148 atoms): 887 s on 16 vCPUs (AMD EPYC).", "single points on a crystal, up to r²SCAN+rVV10, in VASP (148 atoms): 428 s on 16 vCPUs (AMD EPYC).", "single points on a crystal, up to PBE0, in VASP (148 atoms): 1,705 s on 16 vCPUs (Intel Xeon).", "rev-vdW-DF2 single point on a molecule in its crystal's shape, in VASP (74 atoms): 227 s on 32 vCPUs (AMD EPYC).", "a search of a molecule's shapes, with the learned potential OrbMol-v2, 4 runs (37 to 74 atoms): 54 to 179 s each on 8 vCPUs (Intel Xeon).", "rev-vdW-DF2 relaxation of a molecule in VASP, 2 runs (74 atoms): 1,958 to 2,357 s each on 32 vCPUs (AMD EPYC).", "single points on a molecule, up to r²SCAN+rVV10, in VASP (74 atoms): 1,100 s on 32 vCPUs (AMD EPYC).", "single points on a molecule, up to PBE0, in VASP (74 atoms): 2,254 s on 32 vCPUs (AMD EPYC).", "r²SCAN single point on a molecule, to choose its spin, in VASP (37 atoms): 47 s on 16 vCPUs (AMD EPYC).", "rev-vdW-DF2 relaxation of a molecule in VASP, 2 runs (37 atoms): 456 to 1,304 s each on 16 vCPUs (AMD EPYC, Intel Xeon).", "single points on a molecule, up to r²SCAN+rVV10, in VASP (37 atoms): 412 s on 16 vCPUs (Intel Xeon).", "single points on a molecule, up to PBE0, in VASP (37 atoms): 259 s on 16 vCPUs (Intel Xeon)."]}